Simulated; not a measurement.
{"material": "amorphous Nb₀.₆Ta₀.₄O₂.₅ on 4H-SiC", "family": "amorphous insulators on GaN and silicon carbide", "design": {"channel": "4H-SiC", "host": "Nb", "guest": "Ta", "share": 0.4, "nitrogen": 0}, "what": "one cell of amorphous Nb₀.₆Ta₀.₄O₂.₅", "formula": "Nb17Ta11O70", "method": "Quenched from the melt with the learned potential PET-MAD, which also gave the vibrations, and relaxed with its cell in r²SCAN (our DFT code). The gap with vibrations is from one snapshot, so its difference from the gap at rest is noisy. A gap is at Γ. It passes over one filled level for every 20 anions, and up to as many empty ones that are spread over fewer than ten atoms. Our DFT code is version 0.2.0, and VASP is version 6.6.1, in our patched build r10. PET-MAD gives forces in two ways, as the gradient of its energy and by a quicker direct prediction, which needn't agree with it. This cell was quenched with the gradient, and the glasses in the method's own check against measurements with the direct forces. The optical permittivity is from r²SCAN in VASP.", "check_against_measurements": {"summary": "Barriers for holes were compared with 18 photoemission values from three groups, mostly of simple oxides on GaN. A change of insulator within one group's values was 0.63 eV off, against 1.03 eV for predicting no change, but among the metal oxides alone it was hardly better than predicting no change. Barriers for electrons failed the same check (1.6 eV off, no better than no change), and oxynitrides, the interface's own dipole and the other properties are unchecked.", "properties": {"barrier for holes": {"bar": "missed, with an error in a change of 0.63 eV, where 0.5 was allowed and predicting no change gives 1.03", "least_change_taken_as_resolved": "0.65 eV"}}, "failed": {"barrier for electrons": "an error in a change of 1.63 eV, against a bar of 0.50 and 1.60 for predicting no change"}}, "known_limit": "Against 12 measured cases on GaN and SiC, ten of this method's conduction edges were within about 0.8 eV, as often high as low. MgO's was about 3 eV too low, and that of an oxide of Al and Ti 1.5 eV too high. So a change in the barrier for electrons between insulators was no better than predicting none.", "caveats": ["By our own rule, a cell is partly crystallised if its cations' strongest Bragg peak is over half a perfect crystal's. Glassy ones have 0.15 to 0.4 of it, and some lie between.", "The hybrid's gaps of these glasses can miss those of real films by about 2 eV either way. Silica's is 9.9 eV against a measured 8.9 (Afanas'ev and Stesmans, 2000), and MgO's barriers on GaN are 2.3 eV for holes and 0.1 for electrons, against a measured 1.2 and 2.8 (Supardan and colleagues, 2019)."], "quench_ps": 14.1, "partly_crystallised": false, "density_g_cm3": 4.631, "optical_permittivity_zz": 3.892, "gap_ev": {"r2scan": 3.551, "hse06": 4.593, "dielectric_dependent_pbe0": 5.421, "dielectric_dependent_pbe0_with_vibrations": 5.091}, "cations": {"Nb": {"anions_around": 5.235, "median_bond_angstrom": 1.924}, "Ta": {"anions_around": 5.091, "median_bond_angstrom": 1.928}}, "largest_force_left_ev_angstrom": 0.045, "structure_from_learned_potential": {"lattice_angstrom": [[11.898, 0.0, 0.0], [0.0, 11.898, 0.0], [0.0, 0.0, 11.898]], "sites_fractional": [["Nb", 0.8024, 0.818, 0.2701], ["Nb", 0.7514, 0.5303, 0.2283], ["Nb", 0.9134, 0.3287, 0.8774], ["O", 0.1893, 0.8413, 0.586], ["Ta", 0.3417, 0.469, 0.1348], ["O", 0.4837, 0.3299, 0.591], ["O", 0.2651, 0.0664, 0.0846], ["Nb", 0.4254, 0.9282, 0.3011], ["O", 0.5168, 0.0192, 0.3921], ["O", 0.8283, 0.991, 0.5368], ["O", 0.3663, 0.5572, 0.2552], ["O", 0.6798, 0.019, 0.8802], ["O", 0.7801, 0.3908, 0.7782], ["Nb", 0.1645, 0.763, 0.455], ["O", 0.5313, 0.6136, 0.796], ["O", 0.0497, 0.6567, 0.4792], ["O", 0.6114, 0.1075, 0.5738], ["O", 0.9749, 0.4681, 0.5196], ["O", 0.5133, 0.9052, 0.9549], ["O", 0.6032, 0.2037, 0.0342], ["O", 0.9752, 0.1283, 0.6347], ["O", 0.4812, 0.3851, 0.128], ["Nb", 0.0389, 0.4437, 0.1193], ["O", 0.3142, 0.3476, 0.7391], ["Ta", 0.1131, 0.0099, 0.2952], ["O", 0.8218, 0.2746, 0.5577], ["Ta", 0.6694, 0.0061, 0.4569], ["Ta", 0.5533, 0.5722, 0.9557], ["O", 0.8119, 0.1098, 0.0495], ["O", 0.0093, 0.0465, 0.4023], ["O", 0.6282, 0.7123, 0.9711], ["O", 0.7839, 0.8848, 0.0321], ["O", 0.8391, 0.1747, 0.8154], ["O", 0.4375, 0.9538, 0.1513], ["O", 0.819, 0.5496, 0.3725], ["Ta", 0.6648, 0.8613, 0.929], ["Ta", 0.4461, 0.6698, 0.6773], ["O", 0.982, 0.9907, 0.9349], ["O", 0.2784, 0.9631, 0.3346], ["O", 0.0135, 0.2099, 0.8995], ["Ta", 0.3469, 0.4149, 0.5889], ["O", 0.9869, 0.4397, 0.9683], ["O", 0.8987, 0.5109, 0.1648], ["O", 0.7519, 0.6943, 0.1941], ["Nb", 0.5281, 0.1976, 0.6673], ["Nb", 0.2101, 0.8444, 0.7564], ["Ta", 0.0757, 0.3867, 0.4319], ["Ta", 0.7114, 0.166, 0.9131], ["O", 0.9192, 0.8943, 0.204], ["O", 0.3938, 0.1375, 0.701], ["Nb", 0.3759, 0.9842, 0.9902], ["O", 0.5112, 0.6737, 0.5359], ["O", 0.0818, 0.4503, 0.2934], ["O", 0.5938, 0.5733, 0.3204], ["O", 0.2141, 0.3688, 0.513], ["O", 0.3369, 0.5584, 0.6615], ["Ta", 0.8913, 0.6268, 0.4963], ["Ta", 0.1945, 0.2022, 0.128], ["O", 0.2357, 0.2587, 0.9691], ["O", 0.1865, 0.1532, 0.2842], ["O", 0.6531, 0.5323, 0.0838], ["O", 0.1455, 0.7228, 0.7957], ["O", 0.6603, 0.8823, 0.5579], ["O", 0.4634, 0.7769, 0.3239], ["Nb", 0.796, 0.8713, 0.657], ["O", 0.7097, 0.3766, 0.2112], ["Nb", 0.899, 0.1383, 0.4925], ["O", 0.3931, 0.1129, 0.9088], ["O", 0.856, 0.7585, 0.4012], ["O", 0.692, 0.9172, 0.3165], ["O", 0.8835, 0.9605, 0.745], ["O", 0.0529, 0.289, 0.1278], ["O", 0.109, 0.8473, 0.3323], ["O", 0.7813, 0.3165, 0.9805], ["O", 0.7667, 0.1254, 0.4008], ["O", 0.2802, 0.8987, 0.9042], ["O", 0.6061, 0.2232, 0.7987], ["Nb", 0.9087, 0.9956, 0.0662], ["Nb", 0.8535, 0.4004, 0.6449], ["Nb", 0.0006, 0.0812, 0.7866], ["O", 0.9994, 0.2565, 0.4188], ["O", 0.7028, 0.8184, 0.7801], ["O", 0.1623, 0.1561, 0.7664], ["O", 0.1831, 0.506, 0.0946], ["O", 0.2909, 0.6865, 0.4281], ["O", 0.4078, 0.5646, 0.0162], ["O", 0.7986, 0.5454, 0.5996], ["Nb", 0.2855, 0.2161, 0.8254], ["Nb", 0.6274, 0.3544, 0.0717], ["O", 0.9834, 0.3734, 0.7323], ["Nb", 0.4636, 0.6208, 0.3806], ["O", 0.0503, 0.0503, 0.153], ["O", 0.4086, 0.4887, 0.4632], ["O", 0.8782, 0.7467, 0.6126], ["O", 0.283, 0.322, 0.1788], ["O", 0.1009, 0.9586, 0.7594], ["O", 0.374, 0.7989, 0.7158], ["O", 0.5816, 0.4212, 0.9242]]}, "structure_after_r2scan": {"lattice_angstrom": [[11.702, 0.345, -0.096], [0.345, 12.331, 0.009], [-0.096, 0.009, 11.665]], "sites_fractional": [["Nb", 0.8063, 0.8063, 0.2497], ["Nb", 0.7452, 0.5303, 0.2327], ["Nb", 0.9065, 0.3174, 0.8779], ["O", 0.1613, 0.8245, 0.6095], ["Ta", 0.3382, 0.483, 0.1321], ["O", 0.4949, 0.3388, 0.5921], ["O", 0.2749, 0.0794, 0.0857], ["Nb", 0.4358, 0.9208, 0.2944], ["O", 0.5256, 0.0089, 0.3824], ["O", 0.8371, 0.9993, 0.5326], ["O", 0.3539, 0.571, 0.2539], ["O", 0.6794, 0.0145, 0.8935], ["O", 0.7721, 0.3864, 0.7767], ["Nb", 0.156, 0.7622, 0.4679], ["O", 0.5325, 0.6078, 0.7879], ["O", 0.0562, 0.6461, 0.4697], ["O", 0.6174, 0.1111, 0.5627], ["O", 0.98, 0.4691, 0.5265], ["O", 0.5064, 0.9013, 0.9326], ["O", 0.5955, 0.2139, 0.0385], ["O", 0.9678, 0.1344, 0.6411], ["O", 0.481, 0.4001, 0.1288], ["Nb", 0.0355, 0.4454, 0.1152], ["O", 0.3126, 0.3499, 0.7344], ["Ta", 0.1217, 0.0198, 0.3041], ["O", 0.8163, 0.2874, 0.5524], ["Ta", 0.6838, 0.0107, 0.4453], ["Ta", 0.5526, 0.5762, 0.9537], ["O", 0.8063, 0.0954, 0.063], ["O", 0.0211, 0.0624, 0.4164], ["O", 0.6282, 0.7108, 0.9598], ["O", 0.7659, 0.8781, 0.052], ["O", 0.8325, 0.1691, 0.8236], ["O", 0.4517, 0.9445, 0.1416], ["O", 0.8197, 0.5456, 0.3768], ["Ta", 0.6617, 0.8572, 0.9264], ["Ta", 0.436, 0.6623, 0.6734], ["O", 0.9743, 0.9811, 0.9399], ["O", 0.2873, 0.9651, 0.3246], ["O", 0.0126, 0.1995, 0.9071], ["Ta", 0.3498, 0.4166, 0.5877], ["O", 0.9738, 0.429, 0.964], ["O", 0.896, 0.5157, 0.1612], ["O", 0.7322, 0.6876, 0.1985], ["Nb", 0.5352, 0.2012, 0.6609], ["Nb", 0.2011, 0.8365, 0.7796], ["Ta", 0.0759, 0.3846, 0.4317], ["Ta", 0.7093, 0.1547, 0.9278], ["O", 0.937, 0.8423, 0.1784], ["O", 0.3958, 0.1518, 0.6808], ["Nb", 0.3701, 0.981, 0.9892], ["O", 0.5137, 0.672, 0.5367], ["O", 0.0771, 0.4449, 0.2898], ["O", 0.5904, 0.5653, 0.3208], ["O", 0.2229, 0.3658, 0.5043], ["O", 0.3298, 0.5551, 0.6635], ["Ta", 0.8959, 0.6264, 0.4965], ["Ta", 0.2133, 0.2225, 0.126], ["O", 0.2474, 0.2635, 0.9648], ["O", 0.1823, 0.1588, 0.2757], ["O", 0.6527, 0.5328, 0.0808], ["O", 0.1228, 0.7348, 0.829], ["O", 0.6744, 0.8894, 0.5474], ["O", 0.4687, 0.7725, 0.3199], ["Nb", 0.8083, 0.8769, 0.6512], ["O", 0.7122, 0.3811, 0.2118], ["Nb", 0.898, 0.1499, 0.4917], ["O", 0.3756, 0.0935, 0.8861], ["O", 0.8558, 0.7461, 0.3888], ["O", 0.7228, 0.9298, 0.3037], ["O", 0.8963, 0.9615, 0.7413], ["O", 0.0621, 0.2929, 0.1222], ["O", 0.11, 0.8648, 0.3571], ["O", 0.7772, 0.3075, 0.986], ["O", 0.7706, 0.1332, 0.3919], ["O", 0.2702, 0.8862, 0.9311], ["O", 0.6011, 0.2123, 0.8038], ["Nb", 0.9059, 0.9755, 0.0733], ["Nb", 0.8488, 0.4062, 0.6444], ["Nb", 0.0, 0.0805, 0.7899], ["O", 0.9977, 0.2627, 0.4238], ["O", 0.717, 0.8285, 0.777], ["O", 0.1567, 0.1704, 0.7567], ["O", 0.1747, 0.5101, 0.0853], ["O", 0.2979, 0.702, 0.4461], ["O", 0.4046, 0.5756, 0.0145], ["O", 0.8047, 0.5559, 0.6083], ["Nb", 0.2849, 0.217, 0.8129], ["Nb", 0.6283, 0.3587, 0.0684], ["O", 0.9786, 0.3605, 0.7335], ["Nb", 0.4595, 0.6223, 0.3825], ["O", 0.0332, 0.0239, 0.1712], ["O", 0.4066, 0.4963, 0.4621], ["O", 0.8901, 0.7511, 0.6061], ["O", 0.2922, 0.3365, 0.1845], ["O", 0.1186, 0.9743, 0.7732], ["O", 0.36, 0.7851, 0.7281], ["O", 0.5781, 0.4268, 0.9209]]}, "run_times": ["r²SCAN and HSE06 on the channel's crystal in our DFT code (8 atoms): 8 s on 16 vCPUs (Intel Xeon).", "melt and quench of the insulator on the channel with PET-MAD, 10 runs (278 atoms): 1,050 to 1,854 s each on 16 vCPUs (AMD EPYC).", "r²SCAN relaxation of the stack in our DFT code, 10 runs (374 atoms): 316 to 872 s each on 16 vCPUs (Intel Xeon).", "melt, quench and vibrations of the glass with PET-MAD, on its energy's gradient, 6 runs (98 atoms): 3,064 to 4,422 s each on 4 vCPUs (AMD EPYC).", "r²SCAN relaxation of the glass in our DFT code, 6 runs (98 atoms): 240 to 503 s each on 16 vCPUs (AMD EPYC, Intel Xeon).", "levels of the glass in our DFT code, once with HSE06 and twice with dielectric-dependent PBE0, 6 runs (98 atoms): 241 to 470 s each on 16 vCPUs (AMD EPYC, Intel Xeon)."]}